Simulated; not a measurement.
{"formula": "Mg2SeS", "space_group": "R-3m", "property": "surface energy and band edges", "of": {"face": "(1 0 -1 4)", "termination": "Mg2SeS, with Mg2SeS at 2.67 Å beneath it as cut"}, "method": {"name": "r²SCAN on a slab, with HSE06 for the band edges that are marked so", "program": "dft", "known_error": "In our tests on ten faces, ionisation energies were on average 0.4 eV off in HSE06 and 0.8 in r²SCAN, and up to 1.1 and 1.7 too low (MgO), and seven faces' affinities 0.3 and 0.4 eV off on average, and up to 0.9 and 1.2; the surface energy is untested."}, "notes": ["The cut breaks 7.0 Mg–S (2.64 Å) and 7.0 Mg–Se (2.70 Å) bonds per nm², for the two new faces together.", "The slab is bare and stoichiometric. A learned potential (PET-OMat) chose its cut and starting positions, from which r²SCAN relaxed it, with its middle held. A reconstruction may have been missed.", "The remaining notes are on the crystal's structure and ground state.", "The gap in r²SCAN is typically 20 to 30% too narrow, by our tests."], "values": {"surface_energy_J_per_m2": 0.43, "ionisation_energy_eV": 5.26, "electron_affinity_eV": 2.6, "ionisation_energy_hse06_eV": 5.53, "electron_affinity_hse06_eV": 2.64, "gap_at_face_eV": 2.66, "tensile_surface_stress_averaged_over_directions_N_per_m": 1.6, "outer_atoms_move_out_from_slab_middle_A": {"Mg": -0.14, "S": -0.01, "Se": 0.17}}, "structure": {"cell": {"a": 3.775, "c": 18.497}, "sites": [["Mg", "6c", 0, 0, 0.2469], ["Se", "3a", 0, 0, 0], ["S", "3b", 0, 0, 0.5]], "relaxed_in": "r²SCAN", "starting_structure": "a calculated one from the Alexandria database", "slab": {"atoms": 32, "thickness_A": 21.4, "surface_cell": {"a": 3.78, "b": 7.55, "gamma": 90.0}}}, "ground_state": {"method": "r²SCAN", "program": "dft", "energy_above_hull_meV_per_atom": 19, "magnetic_order": "none"}, "run_times": {"this_property": ["The learned potential PET-OMat, first guess at the structure, which DFT may not use (4 atoms): 8 s on 4 vCPUs (AMD EPYC).", "The learned potential PET-OMat, screening and relaxations of candidate slabs, 3 runs (at most 128 atoms): from 27 s (1 face) to 1.7 min (13 faces) on 16 vCPUs (Intel Xeon), summing to 2.7 min.", "r²SCAN relaxation in a fixed cell, 10 runs (cell with vacuum, 4 steps): from 11 s (24 atoms, 15 k-points) to 52 s (80 atoms, 6 k-points) on 16 vCPUs (AMD EPYC), summing to 5.0 min.", "r²SCAN single point, 7 runs: from 6 s (4 atoms, 162 k-points) to 32 s (40 atoms, 4 k-points, cell with vacuum) on 4 vCPUs (AMD EPYC), summing to 2.1 min.", "r²SCAN single point, 11 runs (cell with vacuum): from 11 s (32 atoms, 18 k-points) to 40 s (80 atoms, 9 k-points) on 16 vCPUs (AMD EPYC), summing to 4.8 min.", "r²SCAN single point with band energies, 5 runs (cell with vacuum): from 30 s (32 atoms, 18 k-points, bands at 26 k-points) to 1.7 min (80 atoms, 9 k-points, bands at 17 k-points) on 16 vCPUs (AMD EPYC), summing to 5.7 min.", "r²SCAN single point with band energies (4 atoms, 108 k-points, bands at 1 k-point): 5 s on 4 vCPUs (AMD EPYC).", "HSE06 single point, 6 runs: from 4 s (4 atoms, 108 k-points) to 2.0 min (56 atoms, 4 k-points, cell with vacuum) on 16 vCPUs (AMD EPYC), summing to 5.5 min.", "Together these used 6.5 vCPU-hours.", "These runs were for 5 cuts of its faces together."]}}